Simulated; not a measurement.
{"formula": "Y2PTe", "space_group": "R3m", "property": "orbital make-up of the electronic states", "method": {"name": "r²SCAN+rVV10, with Löwdin's projections of the states", "program": "our DFT code", "known_error": "In our tests on 61 crystals, our DFT code and VASP agreed within 0.05 eV on a centre and 1 point on a share nine times in ten, but another choice of orbitals often changes a share by 10 to 60% of itself, and typically moves a centre by 0.1 eV, or by 0.3 for an early metal's d and 0.7 for a metal's p."}, "notes": ["Our DFT code projects the states on free atoms' orbitals, made orthogonal by Löwdin's method, and our own script averages over energy, so counts and shares are approximate.", "A shell's centre is the mean energy of the middle 80% of its filled states, over all its element's atoms, and its marks are the means around their 10% and 90% points. Its count includes its share of the bonds, so a formally empty shell has one too.", "Energies are from the Fermi level, and states are counted down to −17 eV. A shell may have gaps between its marks, so its centre is a mean and needn't be a level. Weight in a distant band can pull a mark far out, and the centre too.", "Densities of states are of both spins, and are converged to about 5%, except beside narrow peaks and in dips. Those at the Fermi level are averaged over about 0.1 eV, so beside a steep edge they take in its tail.", "The rest of the states lies in shells that aren't named, such as most elements' outer s, or in no orbital, as between the atoms. Most metals' empty p shells aren't projected on, so their neighbours' counts and shares take in part of that weight.", "The d shell of Y is wide enough to take in part of the neighbours' states, so its weight in the filled states and at the Fermi level can be too high.", "These states are calculated without spin–orbit coupling, which would split Te 5p."], "caution": "The crystal's structure or ground state is in some doubt; see the notes after the results.", "structure": {"cell": {"a": 4.065, "c": 21.635}, "sites": [["Y", "3a", 0, 0, 0], ["Y", "3a", 0, 0, 0.1936], ["P", "3a", 0, 0, 0.5948], ["Te", "3a", 0, 0, 0.7641]], "relaxed_in": "r²SCAN+rVV10", "starting_structure": "a calculated one from the Alexandria database"}, "values": {"filled_shells": {"Y 4d": {"electrons_per_atom": 2.1, "centre_eV": null, "lower_mark_eV": null, "upper_mark_eV": -0.3}, "P 3p": {"electrons_per_atom": 3.9, "centre_eV": -3.14, "lower_mark_eV": -4.5, "upper_mark_eV": -2.3}, "Te 5s": {"electrons_per_atom": 1.7, "centre_eV": -11.93, "lower_mark_eV": -12.4, "upper_mark_eV": -11.0}, "Te 5p": {"electrons_per_atom": 4.6, "centre_eV": -3.51, "lower_mark_eV": -4.9, "upper_mark_eV": -2.1}}, "states_at_the_fermi_level_per_eV_per_atom": 0.49, "mean_states_per_eV_per_atom_in_ranges_from_the_fermi_level": {"−1.5 to 0 eV": 0.17, "−0.3 to 0 eV": 0.47, "0 to 0.3 eV": 0.46, "0 to 1.5 eV": 0.36}, "shares_at_the_fermi_level_percent": {"Y 4d": 86, "P 3p": 3, "Te 5p": 3, "the rest": 8}, "states_at_the_fermi_level_per_eV_per_atom_of_its_element": {"Y 4d": 0.84, "P 3p": 0.061, "Te 5s": 0.004, "Te 5p": 0.054}}, "ground_state": {"method": "r²SCAN+rVV10", "program": "our DFT code", "energy_above_hull_meV_per_atom": 56, "magnetic_order": "none"}, "notes_on_the_results": {"notes": ["Part of Y 4d lies far down, among the s bands, which pull its lower mark down to −8.8 eV, and can pull its centre too, which comes out at −3.13 eV, so neither is given as a value.", "Within 1.5 eV of the Fermi level the density of states, per eV and atom and averaged over about 0.1 eV, is highest (0.84) at the upper end of that range. Unaveraged, it is under 0.002, as in a gap or a very light band, from about −1.34 to −0.94 eV.", "The remaining notes are on the crystal's structure and ground state.", "The crystal lies 56 meV per atom above another structure of this formula, one built by analogy with a form of Y₂CTe, in space group P6_3/mmc."]}, "run_times": {"this_property": ["Our DFT code, r²SCAN+rVV10 single point with density of states (4 atoms, 10×10×10 k-mesh, 19×19×19 k-mesh for the density of states): 32 s on 16 vCPUs (Intel Xeon)."]}}